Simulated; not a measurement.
{"material": "amorphous B₀.₇Nb₀.₃O₁.₈ on 4H-SiC", "family": "amorphous insulators on GaN and silicon carbide", "design": {"channel": "4H-SiC", "host": "B", "guest": "Nb", "share": 0.3, "nitrogen": 0}, "what": "one cell of amorphous B₀.₇Nb₀.₃O₁.₈", "formula": "Nb12B28O72", "method": "Quenched from the melt with the learned potential PET-MAD, which also gave the vibrations, and relaxed with its cell in r²SCAN (our DFT code). The gap with vibrations is from one snapshot, so its difference from the gap at rest is noisy. A gap is at Γ. It passes over one filled level for every 20 anions, and up to as many empty ones that are spread over fewer than ten atoms. The optical permittivity is from r²SCAN in VASP.", "check_against_measurements": {"summary": "Barriers for holes were compared with 18 photoemission values from three groups, mostly of simple oxides on GaN. A change of insulator within one group's values was 0.63 eV off, against 1.03 eV for predicting no change, but among the metal oxides alone it was hardly better than predicting no change. Barriers for electrons failed the same check (1.6 eV off, no better than no change), and oxynitrides, the interface's own dipole and the other properties are unchecked.", "properties": {"barrier for holes": {"bar": "missed, with an error in a change of 0.63 eV, where 0.5 was allowed and predicting no change gives 1.03", "least_change_taken_as_resolved": "0.65 eV"}}, "failed": {"barrier for electrons": "an error in a change of 1.63 eV, against a bar of 0.50 and 1.60 for predicting no change"}}, "known_limit": "Against 12 measured cases on GaN and SiC, ten of this method's conduction edges were within about 0.8 eV, as often high as low. MgO's was about 3 eV too low, and that of an oxide of Al and Ti 1.5 eV too high. So a change in the barrier for electrons between insulators was no better than predicting none.", "caveats": ["By our own rule, a cell is partly crystallised if its cations' strongest Bragg peak is over half a perfect crystal's. Glassy ones have 0.15 to 0.4 of it, and some lie between.", "The hybrid's gaps of these glasses can miss those of real films by about 2 eV either way. Silica's is 9.9 eV against a measured 8.9 (Afanas'ev and Stesmans, 2000), and MgO's barriers on GaN are 2.3 eV for holes and 0.1 for electrons, against a measured 1.2 and 2.8 (Supardan and colleagues, 2019)."], "quench_ps": 13.8, "partly_crystallised": false, "density_g_cm3": 2.535, "optical_permittivity_zz": 2.714, "gap_ev": {"r2scan": 3.761, "hse06": 4.857, "dielectric_dependent_pbe0": 6.764, "dielectric_dependent_pbe0_with_vibrations": 6.568}, "cations": {"B": {"anions_around": 3.0, "median_bond_angstrom": 1.366}, "Nb": {"anions_around": 5.333, "median_bond_angstrom": 1.929}}, "largest_force_left_ev_angstrom": 0.047, "structure_from_learned_potential": {"lattice_angstrom": [[11.876, 0.0, 0.0], [0.0, 11.876, 0.0], [0.0, 0.0, 11.876]], "sites_fractional": [["O", 0.7795, 0.4186, 0.2988], ["B", 0.4062, 0.624, 0.4641], ["B", 0.4293, 0.4918, 0.7938], ["B", 0.1568, 0.4287, 0.3394], ["B", 0.1349, 0.0744, 0.5691], ["O", 0.1285, 0.1879, 0.5683], ["O", 0.4412, 0.4528, 0.9019], ["O", 0.0525, 0.1595, 0.3015], ["B", 0.0206, 0.5091, 0.0783], ["O", 0.6211, 0.3759, 0.8697], ["O", 0.5192, 0.0044, 0.5161], ["Nb", 0.1645, 0.084, 0.2537], ["B", 0.0094, 0.4464, 0.4777], ["O", 0.1391, 0.7699, 0.4], ["O", 0.9669, 0.4388, 0.7795], ["O", 0.8603, 0.0546, 0.8843], ["O", 0.0572, 0.0235, 0.8993], ["O", 0.9894, 0.475, 0.9726], ["O", 0.8259, 0.8804, 0.2445], ["B", 0.9636, 0.0464, 0.8359], ["Nb", 0.5874, 0.7984, 0.9119], ["Nb", 0.6604, 0.9354, 0.5496], ["B", 0.3079, 0.2844, 0.2832], ["B", 0.5258, 0.3831, 0.9363], ["O", 0.7006, 0.0308, 0.2246], ["O", 0.2904, 0.2936, 0.6084], ["Nb", 0.8444, 0.5666, 0.2742], ["O", 0.0188, 0.8874, 0.2856], ["O", 0.9458, 0.5032, 0.1641], ["B", 0.6698, 0.2803, 0.8261], ["O", 0.2153, 0.3515, 0.279], ["B", 0.3594, 0.8433, 0.9255], ["O", 0.6165, 0.7073, 0.0384], ["O", 0.7122, 0.2848, 0.7189], ["O", 0.1308, 0.5426, 0.0941], ["O", 0.4076, 0.3305, 0.3172], ["Nb", 0.6106, 0.63, 0.6454], ["O", 0.9788, 0.0529, 0.7232], ["Nb", 0.8924, 0.7638, 0.8914], ["O", 0.626, 0.1663, 0.5446], ["B", 0.3618, 0.3571, 0.6695], ["O", 0.3948, 0.8248, 0.0357], ["B", 0.4821, 0.2816, 0.3895], ["B", 0.1763, 0.2778, 0.6192], ["O", 0.6657, 0.1809, 0.8831], ["O", 0.5104, 0.3172, 0.0281], ["O", 0.6342, 0.7172, 0.7895], ["O", 0.1131, 0.8466, 0.6376], ["B", 0.0153, 0.4025, 0.6831], ["B", 0.3232, 0.8099, 0.1264], ["O", 0.7835, 0.6385, 0.4125], ["O", 0.116, 0.3482, 0.6865], ["O", 0.9524, 0.5254, 0.4174], ["O", 0.7845, 0.6342, 0.6466], ["O", 0.145, 0.5336, 0.2962], ["B", 0.7244, 0.3358, 0.2444], ["O", 0.5985, 0.1729, 0.1355], ["O", 0.654, 0.364, 0.156], ["O", 0.2568, 0.8912, 0.9026], ["O", 0.0036, 0.8242, 0.9877], ["O", 0.9615, 0.4238, 0.5816], ["O", 0.6524, 0.4789, 0.6005], ["O", 0.5598, 0.3476, 0.4413], ["O", 0.4745, 0.321, 0.6672], ["O", 0.9176, 0.7966, 0.521], ["O", 0.7523, 0.858, 0.9058], ["O", 0.8096, 0.6701, 0.001], ["B", 0.3587, 0.6656, 0.2569], ["B", 0.6789, 0.1417, 0.2132], ["B", 0.9742, 0.5136, 0.8663], ["O", 0.5804, 0.9604, 0.9425], ["O", 0.5004, 0.5644, 0.7449], ["O", 0.1065, 0.3985, 0.4398], ["O", 0.3, 0.6126, 0.5136], ["O", 0.3384, 0.4485, 0.7324], ["O", 0.6347, 0.7897, 0.5827], ["B", 0.9231, 0.822, 0.2653], ["Nb", 0.1805, 0.7143, 0.5406], ["B", 0.5881, 0.2837, 0.1058], ["Nb", 0.887, 0.6445, 0.5321], ["O", 0.2974, 0.175, 0.2514], ["O", 0.1961, 0.951, 0.3419], ["O", 0.0577, 0.6308, 0.5854], ["O", 0.212, 0.8302, 0.1128], ["O", 0.1388, 0.0425, 0.1006], ["O", 0.9157, 0.8387, 0.7544], ["O", 0.6565, 0.9882, 0.7204], ["O", 0.8123, 0.988, 0.5742], ["O", 0.4999, 0.6302, 0.5282], ["O", 0.7291, 0.6142, 0.1744], ["B", 0.1171, 0.8685, 0.3417], ["B", 0.7462, 0.9483, 0.2908], ["B", 0.5372, 0.1152, 0.4909], ["Nb", 0.951, 0.932, 0.6168], ["O", 0.9606, 0.6266, 0.8444], ["O", 0.7365, 0.2232, 0.2725], ["O", 0.4709, 0.1688, 0.414], ["O", 0.435, 0.8103, 0.8476], ["O", 0.3714, 0.7753, 0.2258], ["O", 0.9295, 0.7098, 0.2565], ["B", 0.2164, 0.9015, 0.6236], ["B", 0.1899, 0.5584, 0.1911], ["O", 0.7024, 0.9276, 0.395], ["O", 0.0479, 0.0159, 0.5193], ["B", 0.72, 0.6629, 0.0713], ["Nb", 0.7009, 0.0249, 0.8606], ["Nb", 0.6125, 0.3263, 0.5961], ["Nb", 0.1307, 0.9228, 0.9986], ["O", 0.4118, 0.6259, 0.3498], ["O", 0.2964, 0.8234, 0.5993], ["O", 0.2242, 0.0163, 0.6166], ["O", 0.2964, 0.5996, 0.1843]]}, "structure_after_r2scan": {"lattice_angstrom": [[11.678, 0.026, 0.076], [0.026, 12.145, 0.209], [0.076, 0.209, 11.87]], "sites_fractional": [["O", 0.7686, 0.4293, 0.3217], ["B", 0.4205, 0.6287, 0.452], ["B", 0.4237, 0.4827, 0.7923], ["B", 0.1472, 0.426, 0.3463], ["B", 0.1335, 0.0798, 0.5595], ["O", 0.1219, 0.19, 0.5687], ["O", 0.4513, 0.4566, 0.9018], ["O", 0.0412, 0.1326, 0.2683], ["B", 0.017, 0.5117, 0.0951], ["O", 0.6289, 0.3682, 0.8762], ["O", 0.5273, 0.0232, 0.5179], ["Nb", 0.1682, 0.0753, 0.231], ["B", 0.0128, 0.4585, 0.494], ["O", 0.144, 0.7675, 0.3873], ["O", 0.9798, 0.4326, 0.8029], ["O", 0.8589, 0.0334, 0.8898], ["O", 0.0613, 0.0198, 0.8847], ["O", 0.9802, 0.4819, 0.9915], ["O", 0.8251, 0.8932, 0.2481], ["B", 0.9597, 0.0356, 0.8306], ["Nb", 0.5895, 0.7878, 0.9048], ["Nb", 0.6542, 0.9296, 0.5528], ["B", 0.2779, 0.2845, 0.2883], ["B", 0.5323, 0.3843, 0.9419], ["O", 0.7048, 0.0484, 0.2549], ["O", 0.2904, 0.2773, 0.6253], ["Nb", 0.8376, 0.5733, 0.2888], ["O", 0.0232, 0.8818, 0.2685], ["O", 0.944, 0.5082, 0.1848], ["B", 0.6693, 0.274, 0.8286], ["O", 0.1762, 0.3393, 0.2811], ["B", 0.3695, 0.8431, 0.8889], ["O", 0.616, 0.7073, 0.0417], ["O", 0.7083, 0.2815, 0.72], ["O", 0.1305, 0.5404, 0.1042], ["O", 0.3661, 0.3376, 0.338], ["Nb", 0.6082, 0.6244, 0.646], ["O", 0.9643, 0.0464, 0.7163], ["Nb", 0.8972, 0.7584, 0.8866], ["O", 0.6306, 0.1897, 0.5296], ["B", 0.3606, 0.3398, 0.6868], ["O", 0.4057, 0.8016, 0.9954], ["B", 0.4484, 0.2953, 0.408], ["B", 0.1732, 0.2696, 0.6274], ["O", 0.663, 0.1732, 0.8835], ["O", 0.5146, 0.3275, 0.0408], ["O", 0.6205, 0.68, 0.8035], ["O", 0.1192, 0.8536, 0.6219], ["B", 0.0201, 0.4049, 0.7002], ["B", 0.3388, 0.7935, 0.0938], ["O", 0.7805, 0.6401, 0.4284], ["O", 0.1108, 0.3359, 0.6948], ["O", 0.9555, 0.5338, 0.4289], ["O", 0.7849, 0.6381, 0.657], ["O", 0.1593, 0.5302, 0.3054], ["B", 0.7196, 0.3474, 0.265], ["O", 0.6051, 0.186, 0.1525], ["O", 0.6488, 0.3748, 0.1758], ["O", 0.2638, 0.8898, 0.8741], ["O", 0.0115, 0.8207, 0.9763], ["O", 0.9682, 0.4466, 0.6028], ["O", 0.658, 0.4788, 0.6021], ["O", 0.5137, 0.3655, 0.4661], ["O", 0.4762, 0.3098, 0.6875], ["O", 0.9204, 0.7966, 0.5204], ["O", 0.7464, 0.84, 0.8769], ["O", 0.8167, 0.6822, 0.0125], ["B", 0.3733, 0.6627, 0.2407], ["B", 0.6835, 0.1561, 0.2348], ["B", 0.9745, 0.5122, 0.8809], ["O", 0.5872, 0.9499, 0.9456], ["O", 0.478, 0.5561, 0.7231], ["O", 0.1053, 0.4035, 0.4543], ["O", 0.3131, 0.623, 0.5045], ["O", 0.3304, 0.4271, 0.7478], ["O", 0.6223, 0.7905, 0.605], ["B", 0.9188, 0.8262, 0.2629], ["Nb", 0.191, 0.7211, 0.5309], ["B", 0.5901, 0.2949, 0.1222], ["Nb", 0.8909, 0.6485, 0.5422], ["O", 0.2863, 0.1815, 0.2473], ["O", 0.2017, 0.9452, 0.3231], ["O", 0.0688, 0.6408, 0.5869], ["O", 0.2266, 0.8187, 0.0863], ["O", 0.1632, 0.0305, 0.0782], ["O", 0.9291, 0.8343, 0.7492], ["O", 0.6545, 0.9953, 0.7159], ["O", 0.8085, 0.9773, 0.5628], ["O", 0.5174, 0.6327, 0.5127], ["O", 0.7265, 0.617, 0.1822], ["B", 0.1222, 0.8635, 0.3257], ["B", 0.7412, 0.9506, 0.3014], ["B", 0.5393, 0.1326, 0.4893], ["Nb", 0.9534, 0.9308, 0.6092], ["O", 0.9606, 0.6211, 0.8464], ["O", 0.7371, 0.2372, 0.2932], ["O", 0.4596, 0.1828, 0.4209], ["O", 0.4521, 0.8308, 0.8115], ["O", 0.3934, 0.7643, 0.1918], ["O", 0.9163, 0.716, 0.2626], ["B", 0.2229, 0.909, 0.6027], ["B", 0.1967, 0.5551, 0.1962], ["O", 0.6886, 0.9086, 0.3974], ["O", 0.0449, 0.0243, 0.5112], ["B", 0.721, 0.6683, 0.0783], ["Nb", 0.6963, 0.0223, 0.8577], ["Nb", 0.608, 0.3313, 0.5988], ["Nb", 0.1412, 0.9168, 0.9787], ["O", 0.4256, 0.6318, 0.3376], ["O", 0.305, 0.8341, 0.5765], ["O", 0.2278, 0.0216, 0.598], ["O", 0.3031, 0.5968, 0.1793]]}, "run_times": ["r²SCAN and HSE06 on the channel's crystal in our DFT code (8 atoms): 8 s on 16 vCPUs (Intel Xeon).", "melt, quench and vibrations of the glass with PET-MAD, 6 runs (112 atoms): 1,916 to 3,108 s each on 4 vCPUs (AMD EPYC).", "r²SCAN relaxation of the glass in our DFT code, 6 runs (112 atoms): 292 to 1,281 s each on 16 vCPUs (AMD EPYC, Intel Xeon).", "levels of the glass in our DFT code, once with HSE06 and twice with dielectric-dependent PBE0, 6 runs (112 atoms): 316 to 474 s each on 16 vCPUs (AMD EPYC, Intel Xeon).", "melt and quench of the insulator on the channel with PET-MAD, 10 runs (292 atoms): 987 to 1,894 s each on 16 vCPUs (AMD EPYC, Intel Xeon).", "r²SCAN relaxation of the stack in our DFT code, 10 runs (388 atoms): 258 to 511 s each on 16 vCPUs (AMD EPYC, Intel Xeon)."]}